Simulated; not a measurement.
{"formula": "Ti5Sn3Si", "space_group": "P6_3/mcm", "property": "relaxed structure and formation energy", "method": {"name": "r²SCAN", "program": "dft", "known_error": "On alloys and other crystals with few anions or none in our tests, it missed measured formation enthalpies by 0.05 eV per atom and volumes by 1.5% on average. Its competing phases and elements may have used any of our builds. Put on one zero, their energies agreed within 0.13 meV per atom in nine of ten, but about one magnetic run in fifty ended in another state."}, "notes": ["A learned potential took the relaxation's first steps, and DFT finished it. No distortion of lower symmetry was looked for, except any that an order of spins or orbitals brings, so the crystal may be unstable against one.", "The values with spin–orbit coupling rest on a further run, with no atom moved. All the others leave it out.", "The hull is built from a list of measured and predicted phases of these elements, in the same method. Most of those were relaxed by a learned potential and then loosely by DFT, which in a few left the potential's cell as it was.", "In our tests the cohesive energies of 22 transition metals missed by 0.4 eV per atom on average, and a compound carries its elements' errors in proportion.", "The states at the Fermi level are averaged over about 0.1 eV.", "A label such as Ti1 counts that element's sites, in the structure's order.", "Our list of phases has no other structure of this formula, so none was compared.", "r²SCAN puts grey tin, the reference for Sn, about 0.1 eV per atom too far below white tin, the metal (against the real difference in Mehl et al., arXiv:2010.07168). So a metal's formation energy can be about 0.1 eV too high for each Sn atom, as our fit to measured intermetallics also finds, with a wide scatter. That changes its energy above the hull only where elemental Sn is a competing phase."], "structure": {"cell": {"a": 8.209, "c": 5.506}, "sites": [["Ti", "4d", "1/3", "2/3", 0], ["Ti", "6g", 0.2579, 0, 0.25], ["Sn", "6g", 0.6056, 0, 0.25], ["Si", "2b", 0, 0, 0]], "relaxed_in": "r²SCAN", "before_relaxation": {"source": "a guess, made by putting other elements into another crystal's structure, and relaxing or resizing it with learned potentials", "space_group": "P6_3/mcm", "cell": {"a": 8.218, "c": 5.525}, "sites": [["Ti", "4d", "1/3", "2/3", 0], ["Ti", "6g", 0.2585, 0, 0.25], ["Sn", "6g", 0.6056, 0, 0.25], ["Si", "2b", 0, 0, 0]]}}, "values": {"formation_energy_eV_per_atom": -0.537, "energy_above_hull_meV_per_atom": 0, "cohesive_energy_eV_per_atom": 4.74, "band_gap_eV": 0.0, "states_at_fermi_level_per_eV_per_atom": 0.65, "unenhanced_sommerfeld_coefficient_mJ_per_K2_per_mol_of_atoms": 1.53, "density_g_per_cm3": 6.45, "volume_Å3_per_atom": 17.85, "magnetic_order": "none", "formation_energy_with_spin_orbit_eV_per_atom": -0.537, "band_gap_with_spin_orbit_eV": 0.0, "states_at_fermi_level_with_spin_orbit_per_eV_per_atom": 0.65, "dimensions_of_bonding": 3, "is_polar": false, "nearest_neighbours_Å": {"Ti–Si": 2.53, "Ti–Ti": 2.75, "Ti–Sn": 2.85}, "neighbours": {"Ti1": "8 Ti (2 at 2.75 and 6 at 3.39 Å) and 6 Sn at 2.87 Å", "Ti2": "2 Si at 2.53 Å (66° apart), 5 Sn (3 at 2.85 and 2 at 2.97 Å) and 8 Ti (4 at 3.39 and 4 at 3.47 Å)", "Sn": "9 Ti (3 at 2.85, 4 at 2.87 and 2 at 2.97 Å) and 2 Sn at 3.25 Å", "Si": "6 Ti at 2.53 Å and 2 Si at 2.75 Å"}, "shortest_distances_of_other_pairs_Å": {"Sn–Si": 3.52}, "lowest_mixture_of_other_formulas": [{"formula": "Ti6Sn5", "space_group": "P6_3/mmc", "share_of_atoms": 0.611, "formation_energy_eV_per_atom": -0.397, "structure_is_from": "the Materials Project"}, {"formula": "Ti5Si3", "space_group": "P6_3/mcm", "share_of_atoms": 0.296, "formation_energy_eV_per_atom": -0.802, "structure_is_from": "the Materials Project"}, {"formula": "Ti2Sn3", "space_group": "Cmce", "share_of_atoms": 0.093, "formation_energy_eV_per_atom": -0.303, "structure_is_from": "the Materials Project"}], "energy_above_that_mixture_meV_per_atom": -28}, "notes_on_the_results": {"notes": ["The formation energy is relative to ω-Ti (lower in r²SCAN than its usual form), grey Sn and diamond Si.", "The relaxed crystal is itself among the listed phases, one built by analogy with a form of Zr₅Sn₃Si.", "No lower state came from starting with parallel or opposed spins. The first, coarse run had moments, which died in the relaxation."]}, "run_times": {"relaxation_and_ground_state": ["The learned potential PET-MAD, first guess at the structure, which DFT may not use (18 atoms): 14 s on 4 vCPUs (AMD EPYC).", "r²SCAN single point, 5 runs (18 atoms): from 18 s (200 k-points, light settings) to 56 s (36 k-points, spin-polarised) on 4 vCPUs (Intel Xeon), summing to 2.6 min.", "r²SCAN single point, 8 runs (spin-polarised, light settings): from 8 s (18 atoms, 175 k-points) to 1.9 min (36 atoms, 126 k-points) on 16 vCPUs, summing to 4.5 min.", "r²SCAN relaxation, 2 runs (18 atoms, 175 k-points, spin-polarised, 5 steps): 25 to 29 s each on 16 vCPUs (Intel Xeon).", "r²SCAN single point with band energies (18 atoms, 175 k-points, bands at 78 k-points): 19 s on 16 vCPUs (Intel Xeon).", "r²SCAN single point with density of states (18 atoms, 96 k-points, 768-point k-mesh for the density of states): 16 s on 16 vCPUs (Intel Xeon).", "r²SCAN+SOC single point with density of states (18 atoms, 96 k-points, 768-point k-mesh for the density of states): 1.7 min on 16 vCPUs (Intel Xeon).", "Together these used 2.2 vCPU-hours."]}}